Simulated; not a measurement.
{"formula": "Sr2InTaO6", "space_group": "I4/m", "property": "refractive index and optical absorption", "method": {"name": "r²SCAN by independent particles, moved to HSE06's gap, without excitons, local fields, phonons or spin–orbit coupling", "program": "dft", "known_error": "In our tests on 54 crystals with direct gaps over 1.2 eV, it missed the refractive index measured below the gap by 3% on average, while Abbe numbers were about a quarter too high, and absorption near the edge was often only half the measured."}, "notes": ["The onsets share the error of HSE06's gap. In our tests on 35 oxides of early transition metals to which it gave over 4 eV, HSE06's gap was always wider than the measured one, mostly an edge of absorption, by 1.0 eV on average.", "Coordinates of k are in the reciprocal axes of the conventional cell.", "The remaining notes are on the crystal's structure and ground state.", "A real form can lie above another if it is made at high pressure or temperature. DFT can also misrank two forms, as r²SCAN puts rutile above anatase, and hcp Co above bcc.", "In a wide-gap oxide of Ti, V, Nb, Ta, Mo or W, the gap in r²SCAN is typically 0 to 15% below the measured edge of absorption, by our tests."], "values": {"refractive_index_at_long_wavelengths": 1.97, "electronic_permittivity": 3.87, "refractive_index_at_589_nm": 2.0, "refractive_index_at_589_nm_by_polarisation": {"across c": 2.0, "along c": 2.01}, "birefringence_at_long_wavelengths": 0.016, "birefringence_at_589_nm": 0.017, "abbe_number": 40, "onset_of_direct_absorption_at_1_per_μm_eV": 6.23, "onset_above_band_gap_eV": 0.31, "onset_of_direct_absorption_at_10_per_μm_eV": 6.34, "direct_absorption_at_589_nm_per_μm": 0, "efficiency_of_an_ideal_solar_cell_0.5_μm_thick_by_direct_absorption_percent": 0.0}, "structure": {"cell": {"a": 5.707, "c": 8.248}, "sites": [["Sr", "4d", 0, 0.5, 0.25], ["In", "2a", 0, 0, 0], ["Ta", "2b", 0, 0, 0.5], ["O", "4e", 0, 0, 0.2596], ["O", "8h", 0.2063, 0.3144, 0]], "relaxed_in": "r²SCAN", "starting_structure": "a calculated one from the Materials Project"}, "ground_state": {"method": "r²SCAN", "program": "dft", "energy_above_hull_meV_per_atom": 7, "magnetic_order": "none"}, "notes_on_the_results": {"notes": ["Every transition is moved up by 1.07 eV, which makes the least direct gap 5.92 eV, as in HSE06. That is also its band gap.", "The transition across r²SCAN's least direct gap, at the zone-boundary point k = (0.5, 0.5, 0), is forbidden or nearly so: its Kane energy 2|p|²/m is under 0.01 eV. The first transition at that point whose mean Kane energy is 1 eV or more lies 0.75 eV higher.", "Direct absorption that is under 1 per μm, but can still matter in a thick piece, begins at the least direct gap of 5.92 eV.", "The polarisations' onsets lie close together: their spread, from where one reaches 1 per μm to where all do, is 0.01 eV.", "Up to 13 eV, the mean ε₂, smoothed, has peaks of 6.5 at 7.2 eV, 4.3 at 9.5 eV and 3.9 at 12.0 eV.", "The remaining notes are on the crystal's structure and ground state.", "The crystal lies 7 meV per atom above another structure of this formula, a measured one (COD 1544359) in space group P2_1/c."]}, "run_times": {"this_property": ["HSE06 single point with band energies (10 atoms, 4×4×4 k-mesh, bands at 3 k-points): 12 s on 16 vCPUs (AMD EPYC).", "r²SCAN single point with independent-particle optics, 2 runs (10 atoms, 5×5×5 k-mesh): 8 s (1 k-point for the optics, 35 empty bands) and 80 s (45 empty bands) on 4 vCPUs (AMD EPYC).", "Together these used 9.1 vCPU-minutes."]}}